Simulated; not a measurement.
{"formula": "LiTl2IrO6", "space_group": "C2/m", "property": "relaxed structure and formation energy", "method": {"name": "r²SCAN", "program": "Our DFT code, and our DFT code for spin–orbit coupling, in r²SCAN's locally collinear form", "known_error": "On oxides and halides in our tests, it missed measured formation enthalpies by 0.07 eV per atom and volumes by 1% on average. Its competing phases and elements may have used any of our builds. Put on one zero, their energies agreed within 0.13 meV per atom in nine of ten, but about one magnetic run in fifty ended in another state."}, "notes": ["A learned potential took the relaxation's first steps, and DFT finished it. No distortion of lower symmetry was looked for, except any that an order of spins or orbitals brings, so the crystal may be unstable against one.", "The values with spin–orbit coupling rest on a further run, with no atom moved and the spins started along c. All the others leave it out. In our tests on six compounds, our DFT code and VASP differed by 0.01 eV per atom on average in the coupling's effect on the formation energy.", "The hull is built from a list of measured and predicted phases of these elements, in the same method. Most of those were relaxed by a learned potential and then loosely by DFT, which in a few left the potential's cell as it was.", "In our tests the cohesive energies of 22 transition metals missed by 0.4 eV per atom on average, and a compound carries its elements' errors in proportion.", "Without spin–orbit coupling, which lowers free atoms of Tl, Pb, Bi and Po, the cohesive energy is too high.", "The states at the Fermi level are averaged over about 0.1 eV.", "A label such as O1 counts that element's sites, in the structure's order.", "The formation energy is relative to bcc Li, hcp Tl, fcc Ir and O₂ molecules.", "Our list of phases has no other structure of this formula, so none was compared.", "Without a U, r²SCAN can turn an insulating oxide or halide with moments into a metal.", "The magnetic orders were compared without spin–orbit coupling, which is strong on Ir, and can change which is lowest.", "r²SCAN can give a metal moments that are too large, or that the real one lacks, and can choose the wrong order."], "caution": "Some of these results are doubtful; see the notes after them.", "values": {"formation_energy_eV_per_atom": -1.005, "energy_above_hull_meV_per_atom": 44, "cohesive_energy_eV_per_atom": 4.0, "band_gap_eV": 0.0, "states_at_fermi_level_per_eV_per_atom": 0.13, "unenhanced_sommerfeld_coefficient_mJ_per_K2_per_mol_of_atoms": 0.31, "density_g_per_cm3": 9.75, "volume_Å3_per_atom": 11.99, "magnetic_order": "ferromagnetic", "kind_of_order_is_decided_in_this_method": false, "net_moment_μB_per_formula_unit": 1.91, "formation_energy_with_spin_orbit_eV_per_atom": -0.994, "band_gap_with_spin_orbit_eV": 0.0, "states_at_fermi_level_with_spin_orbit_per_eV_per_atom": 0.13, "dimensions_of_bonding": 3, "is_polar": false, "nearest_neighbours_Å": {"Ir–O": 1.93, "Li–O": 2.07, "Tl–O": 2.16}, "neighbours": {"Li": "6 O (4 at 2.07 and 2 at 2.36 Å) [LiO₆ octahedron, uneven bonds, angles 86 to 94°]", "Tl": "7 O (5 at 2.16 to 2.33 and 2 at 2.91 Å) [distorted TlO₅ square pyramid; 3 more O at 3.22 to 3.27 Å]", "Ir": "6 O (2 at 1.93 and 4 at 1.95 Å) [IrO₆ octahedron, angles 86 to 94°]", "O1": "1 Ir at 1.93 Å, 3 Tl (1 at 2.16 and 2 at 2.91 Å) and 1 Li at 2.36 Å", "O2": "1 Ir at 1.95 Å, 1 Li at 2.07 Å and 2 Tl at 2.32 and 2.33 Å"}, "shortest_distances_of_other_pairs_Å": {"Li–Tl": 3.2, "Tl–Ir": 3.26, "Tl–Tl": 3.62, "Li–Ir": 3.86}, "lowest_mixture_of_other_formulas": [{"formula": "Tl2Ir2O7", "space_group": "Fd-3m", "share_of_atoms": 0.412, "formation_energy_eV_per_atom": -0.925, "structure_is_from": "Alexandria"}, {"formula": "Tl2O3", "space_group": "Ia-3", "share_of_atoms": 0.312, "formation_energy_eV_per_atom": -0.783, "structure_is_from": "the Materials Project"}, {"formula": "Li4IrO5", "space_group": "P-1", "share_of_atoms": 0.25, "formation_energy_eV_per_atom": -1.69, "structure_is_by_analogy": true}, {"formula": "O2", "space_group": "C2/m", "share_of_atoms": 0.025, "formation_energy_eV_per_atom": -0.028, "structure_is_from": "the Materials Project"}], "energy_above_that_mixture_meV_per_atom": 44}, "structure": {"cell": {"a": 9.529, "b": 5.497, "c": 5.421, "beta": 122.38}, "sites": [["Li", "2a", 0, 0, 0], ["Tl", "4i", 0.2561, 0, 0.7894], ["Ir", "2d", 0, 0.5, 0.5], ["O", "4i", 0.275, 0, 0.4105], ["O", "8j", 0.0693, 0.258, 0.8068]], "relaxed_in": "r²SCAN", "before_relaxation": {"source": "a calculated one from the Alexandria database", "space_group": "R-3", "cell": {"a": 5.639, "c": 13.514}, "sites": [["Li", "3a", 0, 0, 0], ["Tl", "6c", 0, 0, 0.2393], ["Ir", "3b", 0, 0, 0.5], ["O", "18f", 0.0238, 0.4088, 0.2473]]}}, "notes_on_the_results": {"notes": ["The crystal's relaxation began in space group R-3 with 10 atoms in the primitive cell, and didn't keep that symmetry.", "Through its 6 O, Li shares edges with 6 Tl, and corners with 2 Tl and 6 Ir. Through its 7 O, Tl shares edges with 3 Li, 4 Tl and 3 Ir, and corners with 1 Li, 2 Tl and 1 Ir. Through its 6 O, Ir shares edges with 6 Tl, and corners with 6 Li and 2 Tl.", "The magnetic order is undecided, since the lowest states are too close to rank with confidence.", "It has no gap, as the valence and conduction bands overlap, by at least 0.47 eV.", "With spin–orbit coupling it has no gap, as the valence and conduction bands, of both spins together, overlap by at least 0.25 eV. Without it there is none, as they overlap by at least 0.31 eV. The two overlaps come from different k-points, so a change in them needn't all be the coupling's.", "The spins' common axis was held where it started, and another may be lower in energy.", "With spin–orbit coupling, Ir's spin density can point many ways within each atom, and r²SCAN has no unique form for that. The run with it takes the locally collinear form, which follows the spin's direction at each point. The gap and Ir's spin can depend strongly on that choice, and on the code. The projected form, which is our DFT code's default and takes only the spin along one axis, tends to give narrower gaps, and the multicollinear form wider ones. None is known to be the most accurate. We haven't tested this form's energies or densities of states against another code."]}, "run_times": {"relaxation_and_ground_state": ["The learned potential PET-MAD, first guess at the structure, which DFT may not use (10 atoms): 20 s on 4 vCPUs (AMD EPYC).", "Our DFT code, r²SCAN single point, 5 runs (10 atoms): from 3 s (162 k-points, light settings) to 8 s (256 k-points, spin-polarised, light settings) on 4 vCPUs (AMD EPYC), summing to 29 s.", "Our DFT code, r²SCAN single point, 11 runs (spin-polarised): from 5 s (20 atoms, 108 k-points, light settings) to 52 s (40 atoms, 256 k-points) on 16 vCPUs, summing to 4.8 min.", "Our DFT code, r²SCAN relaxation, 4 runs (spin-polarised): from 6 s (10 atoms, 162 k-points, 7 steps) to 2.3 min (40 atoms, 84 k-points, 13 steps) on 16 vCPUs, summing to 3.5 min.", "Our DFT code, r²SCAN single point with band energies, 3 runs (10 atoms, 9×9×9 k-mesh, spin-polarised): from 12 s (bands at 22 k-points) to 27 s (bands at 868 k-points) on 16 vCPUs (AMD EPYC), summing to 51 s.", "Our DFT code, r²SCAN single point with band energies (10 atoms, 180 k-points, bands at 22 k-points, with the density of states on a finer mesh, spin-polarised): 4.5 min on 4 vCPUs (Intel Xeon).", "Our DFT code, r²SCAN+SOC single point with band energies (10 atoms, 180 k-points, bands at 22 k-points, with a search for the band edges over many further k-points, with the density of states on a finer mesh): 61 min on 4 vCPUs (Intel Xeon).", "Together these used 6.9 vCPU-hours."]}}